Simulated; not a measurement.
{"formula": "YRhGe", "space_group": "Pnma", "property": "optical response and colour of a metal", "method": {"name": "r²SCAN", "program": "dft", "known_error": "In our tests on 21 metals, its reflectance near 633 nm missed the measured one by 4 percentage points in the median, but by 19 to 28 in copper, TiN and AuAl₂, and in an earlier test by 38 in VN."}, "notes": ["The spectrum is that of independent particles, without local fields or spin–orbit coupling. The free electrons' damping isn't calculated, but taken as 0.1 eV. The transitions between bands are smeared by 0.1 eV, and their lifetimes, which would smooth peaks and dips, are left out.", "A reflectance is a flat surface's at normal incidence, and the colour is that of its mirror reflection in daylight. They and ε are means over polarisations. The film is free-standing and has that mean ε, and the sunlight is AM1.5G. The sphere is far smaller than the wavelength, and a value for a range is a mean over photon energy. The dip is the lowest clear local minimum from 390 to 750 nm, and its place is only rough.", "The lowest plasmon is taken as the first energy at which ε₁ rises through zero with an ε₂ under 2, or under 5 if that zero is sharp. The strongest peak of energy loss can lie far higher. Over 8 eV ε₁ often grazes zero, so the plasmon can be many eV wide, and another zero could have counted. Its energy hasn't been tested against measurement."], "values": {"unscreened_plasma_energy_of_free_electrons_eV": 3.02, "least_unscreened_plasma_energy_over_polarisations_eV": 2.54, "polarisation_of_plasmon_and_onset": "along b", "lowest_plasmon_eV": 16.02, "interband_onset_eV": null, "reflectance_percent": {"450 nm": 43, "550 nm": 47, "633 nm": 43, "650 nm": 42}, "permittivity_at_633_nm": {"ε1": 6.8, "ε2": 14}, "dip_in_reflectance": {"wavelength_nm": 660, "reflectance_percent": 42}, "interband_ε2": {"0.5 eV": 35, "0.75 eV": 33, "1 eV": 29, "1.25 eV": 23, "1.5 eV": 18, "2 eV": 15, "3 eV": 12, "5 eV": 8.3}, "colour_CIELAB": {"L*": 73, "a*": -2, "b*": 2, "C*": 3}, "sunlight_absorbed_by_an_opaque_piece_percent": 50, "daylight_through_a_10_nm_film_percent": 29, "width_of_hyperbolic_range_eV": 0.0, "absorption_of_a_small_sphere_in_water_um2_per_um3": {"400 to 700 nm": 15, "700 to 1350 nm": 6.8}, "mean_interband_ε2_from_800_to_2500_nm": 28}, "structure": {"cell": {"a": 6.93, "b": 4.294, "c": 7.541}, "sites": [["Y", "4c", 0.0024, 0.25, 0.1957], ["Rh", "4c", 0.1545, 0.25, 0.5679], ["Ge", "4c", 0.2901, 0.25, 0.896]], "relaxed_in": "r²SCAN", "starting_structure": "a calculated one from the Materials Project"}, "ground_state": {"method": "r²SCAN", "program": "dft", "energy_above_hull_meV_per_atom": 0, "magnetic_order": "none"}, "notes_on_the_results": {"notes": ["The free electrons' plasma energy is 3.02 eV (2.5 along a, 3.5 along b and 3.0 along c). The plasmon is given for light polarised along b, where the crystal conducts best. That polarisation's ε₁ first rises through zero at 0.64 eV, but with an ε₂ of 25 that is too damped to count as a plasmon. The lowest zero that is sharp, or has little loss, is the plasmon at 16.02 eV.", "For light polarised along b, the ε₂ of the transitions between bands is already over 1 at 0.3 eV, the lowest energy that is looked at, so no onset is given. A clear window, in which it stays under 1 just above the plasmon, is looked for only where the plasmon lies under 5 eV.", "At 633 nm, depending on the polarisation, it reflects 41% along a, 44% along b and 43% along c, a contrast of 3 points.", "The absorption of a small sphere of it in water has no strong, clear peak between 0.5 and 5 eV, but rises to 48 μm² per μm³ by 5 eV. The sphere's plasmon needs ε₁ near −3.5 and a small ε₂.", "From 5.23 eV to 6.26 eV, ε₁ is negative for one polarisation and positive for another, and that is the widest of several such stretches. But to count as hyperbolic it has to be larger in size than ε₂ in both, and no such range is 0.05 eV wide. Within that stretch it comes nearest at 5.50 eV, where ε is −0.75 + 8.0i along a, 0.97 + 9.6i along b and 0.17 + 7.8i along c."]}, "run_times": {"this_property": ["r²SCAN single point with independent-particle optics (12 atoms, 280 k-points, 106 empty bands): 55 min on 4 vCPUs (AMD EPYC)."]}}